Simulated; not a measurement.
{"formula": "Bi2FeO(SeO3)2Cl3", "space_group": "P2_1/m", "property": "lattice thermal conductivity", "of": {"temperature_K": 600}, "method": {"name": "the phonons' Boltzmann equation with three-phonon, four-phonon and isotope scattering but none by spins, and wave-like tunnelling between branches, on forces from r²SCAN+U+rVV10", "program": "The DFT code, phono3py 4.13 and FourPhonon 1.3, with our own scripts for the force constants", "known_error": "In our tests near 300 K, some in PBEsol, crystals that were too anharmonic for this method or had imaginary modes came out at 0.3 to 4 times the measured value."}, "notes": ["The forces are those of the antiferromagnetic state that was calculated, at 0 K. Heat that the spins carry is left out, and so is their scattering of phonons. That scattering would lower the lattice's part, above all where the spins are disordered. In our test at 300 K, MnF₂, MnO and MnTe, and NiO and Fe₂O₃ with a U, came out at 0.7 to 1.4 times their measured conductivities, but Cr₂O₃ at 3.4 times.", "An element's sites are numbered in the order in which the structure lists them.", "Wavevectors q are in the reciprocal axes of the conventional cell.", "The vibrations are calculated without spin–orbit coupling, which can shift them with such heavy atoms.", "The remaining notes are on the crystal's structure and ground state.", "In our tests on oxides, the gap in r²SCAN with a U missed measured ones by 0.5 eV on average, and was about as often too wide as too narrow.", "r²SCAN+U+rVV10 can choose the wrong magnetic order, or give one to a crystal that really has none."], "caution": "Some of these results are doubtful; see the notes after them.", "values": {"conductivity_W_per_m_K": null}, "structure": {"cell": {"a": 8.518, "b": 7.123, "c": 8.599, "beta": 107.11}, "sites": [["Bi", "2e", 0.2176, 0.25, 0.7717], ["Bi", "2e", 0.3083, 0.25, 0.2605], ["Fe", "2a", 0, 0, 0], ["Se", "2e", 0.7584, 0.25, 0.6781], ["Se", "2e", 0.8935, 0.25, 0.2889], ["Cl", "2e", 0.48, 0.25, 0.0275], ["Cl", "4f", 0.3824, 0.0142, 0.6182], ["O", "2e", 0.099, 0.25, 0.3759], ["O", "2e", 0.1059, 0.25, 0.0187], ["O", "2e", 0.934, 0.25, 0.6288], ["O", "4f", 0.1294, 0.5616, 0.8436], ["O", "4f", 0.2068, 0.562, 0.185]], "relaxed_in": "r²SCAN+U+rVV10 (U = 2.5 eV on Fe)", "starting_structure": "a measured one from the Crystallography Open Database"}, "ground_state": {"method": "r²SCAN+U+rVV10", "program": "dft", "energy_above_hull_meV_per_atom": 0, "magnetic_order": "antiferromagnetic"}, "notes_on_the_results": {"notes": ["The conductivity isn't settled, since at 600 K the calculated widths of its phonons are on average 8.3% of their frequencies, and we trust this perturbation theory only up to 8%. The fitted force constants give no imaginary phonon.", "Much of the heat would pass by tunnelling between modes, which this method overestimates in a crystal of weakly bound layers, chains or molecules. The solution itself came to 0.74 W/(m K), as a mean over directions. That and the figures below may be far off, and count as no values. In our tests, crystals that were too anharmonic mostly came out at 0.4 to 0.9 times their measured conductivities, but CuI at 4 times. The force constants were fitted to the forces in 70 randomly displaced supercells, with Born charges found by perturbation theory with PBEsol+U, on the crystal as relaxed in that, with a U of 3.5 eV on Fe.", "By direction, the solution came to 0.53 W/(m K) along a, 1.06 along b and 0.66 along c, and its principal values are 0.51, 0.66 and 1.06. The lowest lies 6° from the normal to b and c. The lowest isn't settled, since much of it is tunnelling between modes, which this method overestimates across weakly bound layers or chains.", "The heat capacity is 2.35 MJ/(m³ K). In displacements as large as classical thermal motion's, the cubic forces are 21% of the harmonic ones. The strongest bonds set that figure, which says little of a loosely held atom. Over all the modes, most of which carry little heat, the phonons' widths are on average 8.3% of their frequencies. Four-phonon collisions make 17% of the scattering of those that carry the heat.", "Half of the heat is carried by phonons below 37 cm⁻¹, and nine tenths below 375, in a spectrum that reaches 841 and whose widest gap runs from 719 to 797. Half is carried by free paths of over 3.2 nm, in modes that hold 0.90% of the heat capacity. Half is carried by phonons that are faster than 1.6 km/s, and half by those that live longer than 2.2 ps. These medians follow whichever modes still carry the heat, so more scattering can raise them.", "By frequency, in steps of 100 cm⁻¹ from zero, the shares of the heat are 72, 9, 6, 4, 3 and 3%, with 3% above 600. By branch, counted from the lowest at each wavevector, the first 6 carry 18, 21, 19, 2, 1 and 1%, and the other 84 together 38%.", "These are the 8 modes with the largest shares of the heat on this mesh of 175 wavevectors, each with its number of equivalent wavevectors, its frequency, speed and lifetime, and their joint share: branch 2 at q = (0, 1/7, 1/5), ×4, 23 cm⁻¹, 2.3 km/s, 7.2 ps, 3.2%; branch 3 at q = (0, 1/7, 0), ×2, 32 cm⁻¹, 4.1 km/s, 4.0 ps, 3.0%; branch 2 at q = (0, 1/7, 0), ×2, 14 cm⁻¹, 2.0 km/s, 16 ps, 2.8%; branch 2 at q = (1/5, 1/7, 0), ×4, 24 cm⁻¹, 2.1 km/s, 7.2 ps, 2.7%; branch 3 at q = (1/5, 1/7, 0), ×4, 37 cm⁻¹, 3.2 km/s, 2.6 ps, 2.5%; branch 1 at q = (0, 1/7, 0), ×2, 13 cm⁻¹, 2.1 km/s, 13 ps, 2.4%; branch 3 at q = (1/5, 0, 0), ×2, 26 cm⁻¹, 2.8 km/s, 5.2 ps, 2.3%; branch 1 at q = (0, 0, 1/5), ×2, 16 cm⁻¹, 1.8 km/s, 13 ps, 2.3%. The modes nearest Γ also stand for the longer waves that the mesh misses, so their shares, and those of the lowest frequencies, depend on the mesh. The four-phonon rates are sampled at random, so the lifetime and share of a mode that is scattered mostly that way can be far off.", "It would be 10% higher without four-phonon scattering, the same with one isotope of each element, and the same by relaxation times, which treat every collision as resisting the flow. Tunnelling between modes gives 54% of it, or 0.40 W/(m K), which is left out of the shares of the heat above. Our own correction for the longest sound waves, which phono3py's mesh samples poorly, gives 7% of the conductivity. In grains of 100 nm, whose walls scatter every phonon, it is 0.71 W/(m K), or 96% as much. That includes 0.40 W/(m K) of tunnelling, which was calculated again with the walls' scattering added to the modes' widths. Of the heat in those grains, tunnelling aside, half is carried below 40 cm⁻¹ and nine tenths below 388, and the lowest three branches carry 55%. Tunnelling isn't calculated again for the mean values without four-phonon scattering and with one isotope of each element, but is held at 0.40 W/(m K).", "By the fitted force constants, the lowest optical mode at Γ is 42 cm⁻¹, with 78% of its kinetic energy on Bi (43% on Bi2 and 35% on Bi1) and 11% on Se; and the lowest mode of the waves that double the cell, at q = (0, 1/2, 1/2), is 24 cm⁻¹, with 71% of its kinetic energy on Bi (39% on Bi2 and 32% on Bi1) and 11% on Cl. Under 40 cm⁻¹ the fit can be off by tens of cm⁻¹, and can hide a weak instability. A mode can be low because its atoms are heavy, so these shares needn't show which atom is held most loosely.", "At 600 K its phonons are strongly damped. Heat then also shifts their frequencies, which is left out, and can change the value by a third or more.", "A separate calculation of its harmonic spectrum, by frozen waves, found no imaginary mode at its own wavevectors."]}, "run_times": {"this_property": ["Drawing of randomly displaced supercells: 3 s on 4 vCPUs (AMD EPYC).", "r²SCAN+U+rVV10 single point, 74 runs (spin-polarised): from 20 s (120 atoms, 2 k-points) to 2.9 min (150 atoms, 2 k-points) on 16 vCPUs, summing to 85 min.", "PBEsol+U single point (30 atoms, 24 k-points, spin-polarised): 22 s on 16 vCPUs (Intel Xeon).", "PBEsol+U relaxation, 2 runs (30 atoms, spin-polarised): 44 s (24 k-points, 11 steps) and 93 s (90 k-points, 2 steps) on 16 vCPUs (Intel Xeon).", "PBEsol+U single point with band energies, 3 runs (30 atoms, 90 k-points, spin-polarised): from 90 s (bands at 15 k-points) to 94 s (bands at 53 k-points) on 16 vCPUs, summing to 4.6 min.", "PBEsol+U DFPT permittivity and Born charges with their ground state (30 atoms, 36 k-points, further k-points of its own for the field's response, spin-polarised): 5.7 min on 16 vCPUs (Intel Xeon).", "phono3py and FourPhonon, phonon Boltzmann transport with three-phonon scattering and randomly sampled four-phonon processes, after a fit of force constants to given forces (30 atoms, 175 three-phonon q-points): 11 min on 16 vCPUs (AMD EPYC).", "Together these used 29 vCPU-hours."]}}